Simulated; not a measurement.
{"defect": "Si in place of Al", "place": "1.7 Å into the amorphous Al₂O₃ from interface 2, amorphous Al₂O₃ over amorphous SiO₂", "stack": "amorphous Al₂O₃ on amorphous SiO₂", "series": ["Si on the Al site of amorphous Al₂O₃ in a stack of amorphous Al₂O₃ on amorphous SiO₂, by its depth at interface 2, amorphous Al₂O₃ over amorphous SiO₂"], "model": "The clean cell has 235 atoms and is 11.0 × 11.0 Å in the plane. It repeats 11 Å of amorphous Al₂O₃ and 13 Å of amorphous SiO₂, with no vacuum. The periodic stack has 11 Å of amorphous Al₂O₃ and 13 Å of amorphous SiO₂, with two abrupt interfaces and no hydrogen. Both glasses were melted and quenched together, with walls to keep their cations from mixing, on the learned potential NEP89, and then annealed on the learned potential PET-MAD, while a restraint kept the layers from polarising along the normal. This one was chosen from 8 that r²SCAN relaxed, by their energies, gaps, built-in fields and odd coordinations. r²SCAN aged it by keeping whichever of 140 local disturbances lowered it, and relaxed its atoms and its period at a fixed area. It is one model of many possible local structures.", "method": "Plane-wave PAW DFT in our DFT code, with waves that fade out about a cutoff of 510 eV and end at 561, the one k-point (¼, ¼, ¼) and 0.01 eV of Gaussian smearing. The meta-GGA r²SCAN and the screened hybrid HSE06 each relaxed all the atoms, at a fixed lattice. The learned potential PET-MAD, which knows no charge, relaxed 48 starts near this site and proposed 16 forms. Rough neutral single points, and then the relaxed states' orbitals, suggested which charges could be stable with the Fermi level between about -0.5 and 7.0 eV on HSE06's scale below. No charge past ±4 was tried, nor past ±2 in a cell that differs from the clean one only by an O atom or an added H. r²SCAN relaxed the likeliest forms, and some that were built by rule, with the charge +1, 0 or −1. In each charge that it held, it also relaxed any new form among the lowest two that another learned potential found from those forms and 32 or more distortions. That search had two rounds, whose starts and forms are counted together, repeats included. The second had more and other distortions, and handed up to twice as many forms to r²SCAN. HSE06 relaxed the lowest of them and further starts, with the charge +1, 0 or −1. Each charge's lowest state was then solved again, in every functional, with a free spin and a search for lower electronic states. A charge counts only if it stays at the defect. Its periodic images are removed by this study's own solution of Komsa and Pasquarello's model, with a Gaussian charge and a fitted dipole between layers of calculated permittivity, lined up at the far atoms. As a check, HSE06 relaxed each state again in a cell of twice the area, without that search. A layer's band edges are calculated apart, in the same functional on a k-mesh, and lined up by the potential at its inner atoms. They are the bulk material's, and lack a thin layer's confinement, though a monolayer's are those of the lone sheet. A crystal's have r²SCAN's shift from spin–orbit coupling, which nothing else has, and a glass's lie in the tails of its bands. No energy has vibrations or temperature.", "known_errors": "Against 10 measured levels of dangling bonds at Si and SiC under SiO₂, HSE06 was 0.58 eV off on average (28% of the gap). That failed our check, as it did no better between like cases than predicting no change. On Si its +1/0 levels were on average 0.31 eV too low (28%), and its 0/−1 levels 0.13 eV too high (12%). On SiC those of a C adatom over a second-layer C, which may not be the measured centre, were 2.01 eV too high (62%). Against 46 measured levels of main-group defects in bulk crystals, placed in the middle of such stacks' channels, HSE06 gave a value for 43, and was 0.13 eV off on average (7% of the gap). That missed our marks, but beat predicting no change between like cases. Against 24 measured levels of transition metals placed likewise, HSE06 was 0.18 eV off on average (13% of the gap). That passed our check. Against 9 measured levels in insulators, which are less surely assigned, HSE06 gave a value for 7, and was 0.54 eV off on average (8% of the insulator's calculated gap), mostly too low. That missed our marks, but beat predicting no change between like cases. Against 36 measured valence offsets at insulators, HSE06 was 0.73 eV off on average (36% of their size), mostly too low. That missed our marks, but beat predicting no change between like cases. HSE06's isotropic hyperfine couplings were a median of 22% from 9 measured ones. That missed our marks, but beat predicting no change between like cases. A 4×4 k-mesh moved r²SCAN's formation energies of seven defects by up to 0.03 eV (about 1%) in a stack on Si that is 12 Å wide, and a Si vacancy's by 0.18 eV (about 5%) in one of 11 Å. The search for forms had one round unless the method says two, and it can miss a lower one, above all in a glass. After one round, a harder search put some charge over 0.1 eV lower in r²SCAN in 18 of 70 random defects, by 0.55 eV on average (19% of those formation energies) and up to 1.3. After two, a third round did so in 8 of 50 others, by 0.47 eV on average (23% of those formation energies) and up to 1.0. A state with fewer than two unpaired electrons had our DFT code's light search for lower electronic states, and its standard one lowered none of 180 such states. In 139 defects, VASP's r²SCAN levels on the same structures differed by 0.02 eV on average (0.8% of the first layer's HSE06 gap).", "notes": ["In HSE06 these atoms have left their sites in the clean stack, by up to 1.6 Å: in charge +1, Al17; in charge −1, Al17 and O123. The energies and levels of such a charge include that rearrangement.", "In HSE06's charge −1 the stack has rebonded well beyond the defect, and an atom over 5 Å away has moved by over 1 Å. Its energy and levels include that rearrangement.", "A cell of twice the area moves HSE06's energy of charge +1 by +0.23 eV and −1 by +0.21 eV, so the values aren't converged to better than that.", "In HSE06 the far atoms' potential fits the model of charge −1 poorly, so its correction is less sure.", "A level within about 1 eV of an edge of amorphous Al₂O₃ may be that of a carrier which the glass traps by itself, beside the defect."], "conventions": "Edges, levels and orbitals count from each functional's own valence edge of amorphous Al₂O₃, where that layer comes nearest to the defect. A formation energy has the Fermi level there, and exchanges atoms with Si and fcc Al. A solid element has its r²SCAN structure, a dense k-mesh, and no spin unless it's Cr, Mn, Fe, Co or Ni. A hybrid's energy for a metal is a doubtful zero, as the program often warned there of an unstable state, and its search lowered Co and Ni by 0.1 to 0.3 eV an atom. Atoms keep their numbers in the clean stack. The near atoms' places count from the defect's centre, with z across the layers. Each is at its periodic image nearest that, so a bond may cross the cell's edge. An IAO charge is an atom's charge in our DFT code's intrinsic atomic orbitals. A distortion includes any shift of whole layers against each other, which so small a cell can exaggerate.", "the_site_in_the_clean_stack_in_HSE06": {"atoms": [{"atom": "Al27", "bonds_angstrom": ["O 1.750", "O 1.774", "O 1.799", "O 1.806"], "bond_angles_degrees": [86.5, 97.1, 104.2, 107.7, 117.9, 138.1], "iao_charge": 1.37}]}, "band_edges_eV": {"HSE06": {"amorphous Al₂O₃": {"valence": 0.0, "conduction": 5.44}, "amorphous SiO₂": {"valence": -0.48, "conduction": 6.99}}, "HISS": {"amorphous Al₂O₃": {"valence": 0.0, "conduction": 6.51}, "amorphous SiO₂": {"valence": -0.54, "conduction": 8.0}}, "TASK": {"amorphous Al₂O₃": {"valence": 0.0, "conduction": 6.12}, "amorphous SiO₂": {"valence": -0.61, "conduction": 7.88}}, "r²SCAN": {"amorphous Al₂O₃": {"valence": 0.0, "conduction": 4.37}, "amorphous SiO₂": {"valence": -0.47, "conduction": 5.89}}}, "lowest held charges as the Fermi level rises through the gap of amorphous Al₂O₃": {"HSE06": ["+1", "−1"], "HISS": ["+1", "−1"], "TASK": ["+1", "−1"], "r²SCAN": ["+1", "−1"]}, "charge_transition_levels": [{"charges": "+1/0", "eV": {"HSE06": 5.22, "HISS": 6.05, "TASK": 4.86, "r²SCAN": 4.3}, "against amorphous Al₂O₃": {"in the gap": ["HSE06", "HISS", "TASK", "r²SCAN"]}, "in_HSE06": {"both_charges_can_be_the_lowest": false, "mass_weighted_distortion_angstrom_root_u": 5.4, "note": "The two charges differ in their bonds, so the distortion and any relaxation energy include that rebonding, which may have a barrier.", "from the edges of amorphous Al₂O₃, eV": {"over_valence": 5.22, "under_conduction": 0.22}, "from the edges of amorphous SiO₂, eV": {"over_valence": 5.7, "under_conduction": 1.77}, "at the fixed atoms of charge 0": {"vertical_level_eV": 2.29, "relaxation_energy_eV": 2.92}, "eV in a cell of twice the area": 4.96}}, {"charges": "+1/−1", "eV": {"HSE06": 4.41, "HISS": 5.22, "TASK": 3.78, "r²SCAN": 3.59}, "against amorphous Al₂O₃": {"in the gap": ["HSE06", "HISS", "TASK", "r²SCAN"]}, "in_HSE06": {"both_charges_can_be_the_lowest": true, "mass_weighted_distortion_angstrom_root_u": 19.3, "note": "The two charges differ in their bonds, so the distortion and any relaxation energy include that rebonding, which may have a barrier.", "from the edges of amorphous Al₂O₃, eV": {"over_valence": 4.41, "under_conduction": 1.02}, "from the edges of amorphous SiO₂, eV": {"over_valence": 4.9, "under_conduction": 2.57}, "eV in a cell of twice the area": 4.4}}, {"charges": "0/−1", "eV": {"HSE06": 3.61, "HISS": 4.38, "TASK": 2.7, "r²SCAN": 2.88}, "against amorphous Al₂O₃": {"in the gap": ["HSE06", "HISS", "TASK", "r²SCAN"]}, "in_HSE06": {"both_charges_can_be_the_lowest": false, "mass_weighted_distortion_angstrom_root_u": 18.7, "note": "The two charges differ in their bonds, so the distortion and any relaxation energy include that rebonding, which may have a barrier.", "from the edges of amorphous Al₂O₃, eV": {"over_valence": 3.61, "under_conduction": 1.83}, "from the edges of amorphous SiO₂, eV": {"over_valence": 4.1, "under_conduction": 3.38}, "at the fixed atoms of charge 0": {"vertical_level_eV": 5.72, "relaxation_energy_eV": 2.11}, "at the fixed atoms of charge −1": {"vertical_level_eV": 0.75, "relaxation_energy_eV": 2.86}, "eV in a cell of twice the area": 3.84}}], "U = E(q+1) + E(q−1) − 2E(q), in eV, by q": {"0": {"HSE06": -1.6, "HISS": -1.67, "TASK": -2.16, "r²SCAN": -1.41}}, "charge_states": [{"charge": "+1", "formation_energy_eV": {"HSE06": -2.14, "HISS": -2.69, "r²SCAN": -1.17}, "in_HSE06": {"net_spin_moment_mu_B": 0, "atoms": [{"atom": "Si236", "bonds_angstrom": {"O123": 1.598, "O197": 1.605, "O67": 1.675, "O82": 1.709}, "bond_angles_degrees": [103.5, 107.4, 108.6, 109.0, 110.7, 117.2], "iao_charge": 1.78}, {"atom": "Al17", "bonds_angstrom": {"O84": 1.774, "O97": 1.785, "O221": 1.83, "O123": 1.843, "O111": 1.909}, "iao_charge": 1.34, "iao_charge_in_the_clean_stack": 1.38}, {"atom": "O181", "bonds_angstrom": {"Si135": 1.573, "Al43": 1.741}, "bond_angles_degrees": [129.0], "iao_charge": -0.92, "iao_charge_in_the_clean_stack": -0.87}, {"atom": "Al37", "bonds_angstrom": {"O101": 1.721, "O221": 1.756, "O99": 1.857, "O100": 1.976, "O190": 1.989}, "iao_charge": 1.36, "iao_charge_in_the_clean_stack": 1.35}, {"atom": "O197", "bonds_angstrom": {"Si236": 1.605, "Si155": 1.679}, "bond_angles_degrees": [134.5], "iao_charge": -0.89, "iao_charge_in_the_clean_stack": -0.89}, {"atom": "Al41", "bonds_angstrom": {"O59": 1.707, "O199": 1.737, "O185": 1.75, "O92": 1.77}, "bond_angles_degrees": [94.4, 96.8, 110.3, 113.0, 113.0, 124.6], "iao_charge": 1.35, "iao_charge_in_the_clean_stack": 1.31}, {"atom": "O67", "bonds_angstrom": {"Si236": 1.675, "Al35": 1.787, "Al48": 1.921}, "bond_angles_degrees": [91.2, 122.7, 126.5], "iao_charge": -0.88, "iao_charge_in_the_clean_stack": -0.91}, {"atom": "O123", "bonds_angstrom": {"Si236": 1.598, "Al17": 1.843, "Al29": 2.271}, "bond_angles_degrees": [86.3, 127.3, 145.0], "iao_charge": -0.89, "iao_charge_in_the_clean_stack": -0.9}], "new_bonds_angstrom": {"Al3–O74": 2.07, "Al17–O123": 1.84, "Al17–O221": 1.83, "Al37–O190": 1.99, "Al41–O92": 1.77, "O67–Si236": 1.67, "O82–Si236": 1.71, "O123–Si236": 1.6, "O197–Si236": 1.61}, "broken_bonds_angstrom": {"Al17–O181": 3.45, "Al37–O197": 3.57, "Al41–O67": 3.07, "Al41–O123": 3.31}, "largest_move_of_a_host_atom_angstrom": {"within 5 Å": 1.24, "beyond": 0.71}, "included_correction_for_periodic_images_eV": -0.04, "near_atoms_angstrom": {"Si236": [0.05, -0.07, 0.07], "O197": [0.67, 0.41, -1.33], "O123": [-1.48, 0.27, 0.35], "O67": [0.2, -1.74, 0.01], "O82": [0.99, 0.51, 1.37], "O221": [-1.08, 2.72, -0.51], "Si155": [1.07, -0.36, -2.76], "Al17": [-2.5, 1.58, -0.45], "Al48": [-0.01, -2.74, -1.61], "Al16": [0.41, 0.0, 3.15], "Al35": [1.63, -2.7, 0.47], "O59": [-0.19, -1.57, 2.78], "Al51": [2.84, 1.02, 1.18], "O91": [0.07, -1.62, -2.88], "O234": [2.95, -1.62, 0.28], "O185": [-2.59, -2.04, 0.93], "O114": [3.42, 0.87, -0.53], "Al29": [-3.43, -0.51, 1.22], "Al41": [-1.66, -2.34, 2.39], "O84": [-2.91, 1.17, -2.13], "O100": [1.24, 3.29, -1.57], "O97": [-2.96, 2.58, 0.95], "O111": [-4.02, 0.49, -0.05], "Al37": [-0.67, 3.66, -1.93], "O101": [-1.17, 2.73, -3.29], "O199": [-0.99, -3.94, 2.45], "Si135": [4.47, 1.84, -1.44], "O92": [-2.74, -2.5, 3.78], "O99": [-0.21, 5.2, -1.0], "O190": [-2.31, 4.78, -2.11], "Al43": [4.86, 3.28, 1.15], "O181": [5.26, 2.79, -0.47]}}, "change of HSE06's formation energy in a cell of twice the area, eV": 0.23, "higher_forms_without_the_electronic_search": {"r²SCAN": [{"eV_higher": 0.23, "net_spin_moment_mu_B": 0, "new_bonds_angstrom": {"Al3–O74": 2.04, "Al37–O190": 2.1, "O82–Si236": 1.72, "O123–Si236": 1.62, "O197–Si236": 1.61, "O221–Si236": 1.67}, "broken_bonds_angstrom": {"Al37–O197": 3.25}}, {"eV_higher": 0.27, "net_spin_moment_mu_B": 0, "new_bonds_angstrom": {"Al3–O74": 2.08, "O82–Si236": 1.7, "O123–Si236": 1.61, "O197–Si236": 1.61, "O221–Si236": 1.67}, "broken_bonds_angstrom": {"Al37–O197": 3.04}}, {"eV_higher": 0.64, "net_spin_moment_mu_B": 0, "new_bonds_angstrom": {"Al3–O74": 2.03, "Al17–O123": 1.85, "Al17–O221": 2.26, "Al37–O190": 1.96, "O82–Si236": 1.69, "O123–Si236": 1.6, "O197–Si236": 1.59, "O221–Si236": 1.71}, "broken_bonds_angstrom": {"Al17–O181": 3.27, "Al29–O123": 2.46, "Al37–O197": 3.42, "Al41–O123": 2.72}}, {"eV_higher": 1.34, "net_spin_moment_mu_B": 0, "new_bonds_angstrom": {"Al3–O74": 2.05, "Al37–O190": 1.96, "O84–Si236": 1.78, "O123–Si236": 1.57, "O197–Si236": 1.58, "O221–Si236": 1.66}, "broken_bonds_angstrom": {"Al37–O197": 3.28, "Al41–O123": 2.68}}]}}, {"charge": "0", "formation_energy_eV": {"HSE06": 3.07, "HISS": 3.36, "r²SCAN": 3.13}, "in_HSE06": {"net_spin_moment_mu_B": 1, "atoms": [{"atom": "Si236", "bonds_angstrom": {"O123": 1.607, "O197": 1.608, "O67": 1.658, "O82": 1.701}, "bond_angles_degrees": [102.2, 106.9, 107.0, 109.8, 112.5, 117.6], "iao_charge": 1.78}, {"atom": "Al16", "bonds_angstrom": {"O113": 1.738, "O59": 1.868, "O223": 1.975, "O82": 1.992}, "bond_angles_degrees": [87.4, 91.3, 98.9, 103.5, 128.1, 137.6], "iao_charge": 1.14, "iao_charge_in_the_clean_stack": 1.38}, {"atom": "Al17", "bonds_angstrom": {"O84": 1.756, "O97": 1.784, "O123": 1.842, "O221": 1.842, "O111": 1.917}, "iao_charge": 1.33, "iao_charge_in_the_clean_stack": 1.38}, {"atom": "O181", "bonds_angstrom": {"Si135": 1.573, "Al43": 1.74}, "bond_angles_degrees": [129.8], "iao_charge": -0.92, "iao_charge_in_the_clean_stack": -0.87}, {"atom": "Al37", "bonds_angstrom": {"O101": 1.722, "O221": 1.754, "O99": 1.844, "O100": 1.965, "O190": 2.014}, "iao_charge": 1.35, "iao_charge_in_the_clean_stack": 1.35}, {"atom": "O197", "bonds_angstrom": {"Si236": 1.608, "Si155": 1.674}, "bond_angles_degrees": [132.6], "iao_charge": -0.89, "iao_charge_in_the_clean_stack": -0.89}, {"atom": "Al41", "bonds_angstrom": {"O199": 1.772, "O185": 1.792, "O92": 1.846, "O59": 1.881}, "bond_angles_degrees": [82.9, 89.5, 102.7, 107.6, 125.2, 131.6], "iao_charge": 1.15, "iao_charge_in_the_clean_stack": 1.31}, {"atom": "O67", "bonds_angstrom": {"Si236": 1.658, "Al35": 1.827, "Al48": 1.85}, "bond_angles_degrees": [96.4, 123.9, 128.1], "iao_charge": -0.89, "iao_charge_in_the_clean_stack": -0.91}], "new_bonds_angstrom": {"Al3–O74": 2.07, "Al17–O123": 1.84, "Al17–O221": 1.84, "Al35–O59": 2.07, "Al37–O190": 2.01, "Al41–O92": 1.85, "O67–Si236": 1.66, "O82–Si236": 1.7, "O123–Si236": 1.61, "O197–Si236": 1.61}, "broken_bonds_angstrom": {"Al17–O181": 3.39, "Al37–O197": 3.47, "Al41–O67": 3.0, "Al41–O123": 3.29}, "largest_move_of_a_host_atom_angstrom": {"within 5 Å": 1.2, "beyond": 0.71}, "hirshfeld_spins": {"Al16": 0.28, "Al41": 0.24, "O59": 0.12, "O223": 0.05}, "hyperfine_couplings_MHz": [{"atom": "Al16", "isotope": "Al-27", "isotropic": 492.5, "principal_values": [471.2, 472.1, 534.1]}, {"atom": "Al41", "isotope": "Al-27", "isotropic": 318.7, "principal_values": [298.4, 299.4, 358.3]}, {"atom": "O59", "isotope": "O-17", "isotropic": -150.8, "principal_values": [-187.7, -132.9, -131.6]}, {"atom": "O223", "isotope": "O-17", "isotropic": -80.3, "principal_values": [-91.2, -75.1, -74.7]}], "localised_orbitals": [{"eV": 3.03, "spin": "up", "filling": 1.0, "share_on_the_near_atoms": 0.51, "largest_shares": {"Al16": 0.27, "Al41": 0.24, "O59": 0.13, "O223": 0.06}}, {"eV": 5.42, "spin": "down", "filling": 0.0, "share_on_the_near_atoms": 0.41, "largest_shares": {"Al16": 0.2, "Al41": 0.15, "O59": 0.08, "O223": 0.05}}], "included_correction_for_periodic_images_eV": -0.01, "near_atoms_angstrom": {"Si236": [0.0, 0.0, 0.0], "O123": [-1.54, 0.31, 0.32], "O197": [0.58, 0.47, -1.43], "O67": [0.15, -1.65, -0.09], "O82": [0.97, 0.52, 1.3], "O221": [-1.1, 2.74, -0.51], "Si155": [1.05, -0.37, -2.79], "Al17": [-2.57, 1.62, -0.47], "Al35": [1.48, -2.6, 0.74], "Al16": [0.35, -0.2, 3.05], "O59": [0.44, -1.95, 2.42], "Al48": [0.04, -2.73, -1.59], "Al51": [2.81, 1.0, 1.19], "O234": [2.88, -1.63, 0.4], "O185": [-2.47, -2.05, 0.97], "O91": [0.09, -1.66, -2.91], "O114": [3.38, 0.85, -0.53], "Al41": [-1.42, -2.22, 2.4], "O84": [-2.89, 1.25, -2.16], "O100": [1.22, 3.28, -1.58], "O111": [-4.04, 0.47, -0.05], "O97": [-3.0, 2.64, 0.93], "Al37": [-0.67, 3.66, -1.94], "O113": [1.79, -0.19, 4.03], "O101": [-1.16, 2.8, -3.34], "O223": [-0.54, 0.78, 4.52], "O199": [-0.95, -3.93, 2.52], "Si135": [4.44, 1.81, -1.43], "O92": [-2.63, -2.48, 3.77], "O99": [-0.21, 5.2, -1.02], "O190": [-2.33, 4.8, -2.1], "O181": [5.23, 2.75, -0.45], "Al43": [4.82, 3.29, 1.15]}}, "change of HSE06's formation energy in a cell of twice the area, eV": -0.02, "higher_forms_without_the_electronic_search": {"r²SCAN": [{"eV_higher": 0.05, "net_spin_moment_mu_B": 1, "new_bonds_angstrom": {"Al3–O74": 2.12, "Al17–O123": 1.81, "Al17–O221": 1.84, "Al37–O190": 2.01, "Al41–O92": 1.78, "O67–Si236": 1.69, "O82–Si236": 1.63, "O123–Si236": 1.61, "O197–Si236": 1.62}, "broken_bonds_angstrom": {"Al16–O82": 2.38, "Al17–O181": 3.43, "Al37–O197": 3.5, "Al41–O67": 3.15, "Al41–O123": 3.34}}, {"eV_higher": 0.3, "net_spin_moment_mu_B": 1, "new_bonds_angstrom": {"Al5–O89": 2.08, "O82–Si236": 1.61, "O123–Si236": 1.62, "O197–Si236": 1.64, "O221–Si236": 1.68}, "broken_bonds_angstrom": {"Al16–O82": 2.67, "Al37–O197": 2.63}}, {"eV_higher": 0.88, "net_spin_moment_mu_B": 1, "new_bonds_angstrom": {"Al3–O74": 2.1, "Al11–O121": 1.98, "Al16–O123": 1.69, "Al17–O221": 1.84, "Al30–O223": 1.94, "Al32–O118": 1.89, "Al35–O59": 1.81, "Al37–O190": 2.1, "Al41–O92": 1.8, "O67–Si236": 1.67, "O82–Si236": 1.69, "O197–Si236": 1.61}, "broken_bonds_angstrom": {"Al8–O77": 2.5, "Al16–O223": 3.94, "Al17–O181": 2.72, "Al29–O123": 3.1, "Al30–O194": 3.11, "Al37–O197": 3.45, "Al41–O59": 2.94, "Al41–O67": 3.32}}]}}, {"charge": "−1", "formation_energy_eV": {"HSE06": 6.68, "HISS": 7.74, "r²SCAN": 6.01}, "in_HSE06": {"net_spin_moment_mu_B": 0, "atoms": [{"atom": "Si236", "bonds_angstrom": {"O197": 1.644, "O67": 1.718, "O82": 1.765, "Al17": 2.6}, "bond_angles_degrees": [99.1, 100.5, 102.4, 104.0, 117.1, 129.8], "iao_charge": 1.17}, {"atom": "Al8", "bonds_angstrom": {"O125": 1.826, "O178": 1.828, "O118": 1.832, "O207": 1.835, "O116": 2.036}, "iao_charge": 1.33, "iao_charge_in_the_clean_stack": 1.31}, {"atom": "O77", "bonds_angstrom": {"Si148": 1.604, "Al22": 1.748}, "bond_angles_degrees": [120.8], "iao_charge": -0.94, "iao_charge_in_the_clean_stack": -0.9}, {"atom": "Al16", "bonds_angstrom": {"O123": 1.687, "O113": 1.729, "O59": 1.736, "O82": 1.829}, "bond_angles_degrees": [101.3, 105.7, 107.0, 109.7, 115.2, 116.3], "iao_charge": 1.32, "iao_charge_in_the_clean_stack": 1.38}, {"atom": "O223", "bonds_angstrom": {"Al44": 1.706, "Al32": 1.791, "Al30": 1.932}, "bond_angles_degrees": [95.7, 118.0, 142.9], "iao_charge": -0.89, "iao_charge_in_the_clean_stack": -0.87}, {"atom": "Al17", "bonds_angstrom": {"O84": 1.781, "O97": 1.802, "O221": 1.843, "O111": 1.937, "Si236": 2.6}, "iao_charge": 1.1, "iao_charge_in_the_clean_stack": 1.38}, {"atom": "O181", "bonds_angstrom": {"Si135": 1.576, "Al43": 1.744}, "bond_angles_degrees": [129.0], "iao_charge": -0.92, "iao_charge_in_the_clean_stack": -0.87}, {"atom": "Al29", "bonds_angstrom": {"O230": 1.708, "O111": 1.714, "O217": 1.736, "O185": 1.77}, "bond_angles_degrees": [92.6, 101.6, 105.6, 113.0, 118.4, 126.0], "iao_charge": 1.34, "iao_charge_in_the_clean_stack": 1.32}], "new_bonds_angstrom": {"Al3–O74": 2.1, "Al11–O121": 1.99, "Al16–O123": 1.69, "Al17–O221": 1.84, "Al17–Si236": 2.6, "Al30–O223": 1.93, "Al32–O118": 1.9, "Al35–O59": 1.81, "Al37–O190": 2.02, "Al41–O92": 1.8, "O67–Si236": 1.72, "O82–Si236": 1.76, "O197–Si236": 1.64}, "broken_bonds_angstrom": {"Al8–O77": 2.57, "Al16–O223": 3.96, "Al17–O181": 3.59, "Al29–O123": 3.17, "Al30–O194": 3.13, "Al37–O197": 3.6, "Al41–O59": 2.95, "Al41–O67": 3.27}, "largest_move_of_a_host_atom_angstrom": {"within 5 Å": 1.6, "beyond": 1.36}, "localised_orbitals": [{"eV": 1.66, "spin": "both", "filling": 1.0, "share_on_the_near_atoms": 0.89, "largest_shares": {"Si236": 0.4, "Al17": 0.16, "O221": 0.08, "O197": 0.07}}], "included_correction_for_periodic_images_eV": 0.12, "near_atoms_angstrom": {"Si236": [-0.04, 0.0, -0.25], "O82": [1.1, 0.5, 1.0], "O67": [0.18, -1.7, -0.15], "O197": [0.78, 0.33, -1.63], "Al17": [-2.23, 1.38, -0.47], "Al16": [0.77, -0.41, 2.55], "O221": [-0.96, 2.72, -0.5], "O123": [-0.9, -0.58, 2.76], "Al51": [2.86, 1.01, 0.95], "Al35": [1.57, -2.73, 0.62], "Al48": [0.07, -2.78, -1.62], "Si155": [1.21, -0.54, -2.96], "O59": [1.24, -2.06, 2.28], "O185": [-2.65, -1.93, 0.98], "O234": [2.97, -1.78, 0.16], "O91": [0.24, -1.83, -3.03], "O84": [-2.71, 1.13, -2.17], "O114": [3.52, 0.76, -0.71], "O97": [-2.78, 2.37, 0.94], "O111": [-3.82, 0.34, -0.11], "Al29": [-3.73, -0.58, 1.34], "O113": [1.64, 0.11, 3.95], "O230": [-3.41, 0.38, 2.72], "Si135": [4.6, 1.76, -1.53], "Al44": [-0.71, 2.68, 4.42], "O217": [-5.05, -1.39, 2.12], "O223": [-1.29, 1.4, 5.4], "Al43": [4.95, 3.24, 1.05], "O181": [5.42, 2.66, -0.53], "O125": [1.04, 0.23, 6.48], "Al32": [-0.78, 0.2, 6.63], "Al30": [-3.15, 1.42, 5.91], "O116": [1.65, -2.05, 7.23], "Al8": [1.39, -0.28, 8.2], "O118": [-0.43, -0.35, 8.41], "O178": [3.13, -0.51, 8.7], "O207": [1.6, 1.14, 9.34], "Al22": [-0.8, -1.81, 9.54], "O77": [0.82, -1.78, 10.2], "Si148": [1.06, -1.89, 11.79]}}, "change of HSE06's formation energy in a cell of twice the area, eV": 0.21, "higher_forms_without_the_electronic_search": {"HSE06": [{"eV_higher": 0.19, "net_spin_moment_mu_B": 0, "new_bonds_angstrom": {"Al3–O74": 2.07, "Al11–O121": 1.99, "Al16–O123": 1.68, "Al17–O197": 1.76, "Al17–O221": 1.85, "Al30–O223": 1.93, "Al32–O118": 1.9, "Al35–O59": 1.82, "Al37–O190": 1.99, "Al41–O92": 1.8, "O67–Si236": 1.68, "O82–Si236": 1.73, "Si155–Si236": 2.46, "O197–Si236": 1.58}, "broken_bonds_angstrom": {"Al8–O77": 2.59, "Al16–O223": 4.02, "Al17–O181": 3.42, "Al29–O123": 3.21, "Al30–O194": 3.13, "Al37–O197": 3.94, "Al41–O59": 3.01, "Al41–O67": 3.31, "Si155–O197": 3.53}}], "r²SCAN": [{"eV_higher": 0.14, "net_spin_moment_mu_B": 0, "new_bonds_angstrom": {"Al3–O74": 2.08, "Al11–O121": 1.99, "Al16–O123": 1.68, "Al17–O197": 1.76, "Al17–O221": 1.85, "Al30–O223": 1.93, "Al32–O118": 1.9, "Al35–O59": 1.82, "Al37–O190": 2.0, "Al41–O92": 1.8, "O67–Si236": 1.69, "O82–Si236": 1.73, "Si155–Si236": 2.46, "O197–Si236": 1.58}, "broken_bonds_angstrom": {"Al8–O77": 2.57, "Al16–O223": 3.99, "Al17–O181": 3.41, "Al29–O123": 3.2, "Al30–O194": 3.13, "Al37–O197": 3.96, "Al41–O59": 3.0, "Al41–O67": 3.3, "Si155–O197": 3.55}}, {"eV_higher": 0.26, "net_spin_moment_mu_B": 0, "new_bonds_angstrom": {"Al3–O74": 2.09, "Al16–Al41": 2.55, "Al17–O123": 1.79, "Al17–O221": 1.84, "Al35–O59": 1.81, "Al37–O190": 2.02, "Al41–O92": 1.84, "O67–Si236": 1.66, "O82–Si236": 1.68, "O123–Si236": 1.58, "O197–Si236": 1.62}, "broken_bonds_angstrom": {"Al16–O223": 3.02, "Al17–O181": 3.39, "Al29–O123": 2.6, "Al30–O194": 3.0, "Al36–O175": 2.34, "Al37–O197": 3.6, "Al41–O59": 2.89, "Al41–O67": 3.2, "Al41–O123": 3.27}}, {"eV_higher": 0.35, "net_spin_moment_mu_B": 0, "new_bonds_angstrom": {"Al3–O74": 2.09, "Al16–Al41": 2.56, "Al17–O123": 1.79, "Al17–O221": 1.84, "Al35–O59": 1.81, "Al37–O190": 2.02, "Al41–O92": 1.84, "O67–Si236": 1.66, "O82–Si236": 1.68, "O123–Si236": 1.59, "O197–Si236": 1.62}, "broken_bonds_angstrom": {"Al16–O223": 2.93, "Al17–O181": 3.38, "Al29–O123": 2.5, "Al37–O197": 3.58, "Al41–O59": 2.86, "Al41–O67": 3.14, "Al41–O123": 3.24}}]}}], "to_add_to_HSE06's_formation_energies_eV": {"with Al from amorphous Al₂O₃ that is in equilibrium with the element O": -7.49, "with Si from amorphous SiO₂ that is in equilibrium with the element O": 8.58}, "agreement_of_the_functionals": {"formation_energies_of_one_sign": "3 of 3"}, "run_times": ["r²SCAN relaxation in our DFT code (235 atoms): 40 s on 16 vCPUs (AMD EPYC).", "search of the defect's forms with the learned potential PET-MAD, 2 runs (235 atoms): 354 to 422 s each on 16 vCPUs (AMD EPYC).", "r²SCAN single point with a search for lower states in our DFT code (235 atoms): 67 s on 16 vCPUs (AMD EPYC).", "r²SCAN rough single points on the proposed forms in our DFT code, 2 runs (235 atoms): 83 to 84 s each on 16 vCPUs (AMD EPYC 9755).", "r²SCAN relaxation in our DFT code, 19 runs (235 atoms): 10 to 18 s each on one H100.", "relaxations with a learned potential, and not DFT, 6 runs (235 atoms): 9 to 28 s each on one shared H100.", "r²SCAN single point with a search for lower states in our DFT code, 3 runs (235 atoms): 10 to 11 s each on one H100.", "HSE06 relaxation in our DFT code, 2 runs (235 to 470 atoms): 16 to 18 s each on one H200.", "HSE06 single point with a search for lower states in our DFT code (235 atoms): 25 s on one H200.", "HSE06 relaxation in our DFT code, 8 runs (235 to 470 atoms): 13 to 48 s each on one H100.", "HSE06 single point with a search for lower states in our DFT code, 6 runs (235 atoms): 25 to 79 s each on one H100.", "HISS single point with a search for lower states in our DFT code, 3 runs (235 atoms): 38 s each on one H100.", "HISS single point with a search for lower states in our DFT code (235 atoms): 36 s on one H200.", "TASK single point with a search for lower states in our DFT code, 3 runs (235 atoms): 10 to 11 s each on one H100.", "TASK single point with a search for lower states in our DFT code (235 atoms): 71 s on 16 vCPUs (AMD EPYC)."]}